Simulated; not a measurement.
{"formula": "YZr5", "space_group": "Cm", "property": "optical response and colour of a metal", "method": {"name": "r²SCAN", "program": "dft", "known_error": "In our tests on 21 metals, its reflectance near 633 nm missed the measured one by 4 percentage points in the median, but by 19 to 28 in copper, TiN and AuAl₂, and in an earlier test by 38 in VN."}, "notes": ["The spectrum is that of independent particles, without local fields or spin–orbit coupling. The free electrons' damping isn't calculated, but taken as 0.1 eV. The transitions between bands are smeared by 0.1 eV, and their lifetimes, which would smooth peaks and dips, are left out.", "A reflectance is a flat surface's at normal incidence, and the colour is that of its mirror reflection in daylight. They and ε are means over polarisations. The film is free-standing and has that mean ε, and the sunlight is AM1.5G. The sphere is far smaller than the wavelength, and a value for a range is a mean over photon energy.", "The lowest plasmon is taken as the first energy at which ε₁ rises through zero with an ε₂ under 2, or under 5 if that zero is sharp. The strongest peak of energy loss can lie far higher. Over 8 eV ε₁ often grazes zero, so the plasmon can be many eV wide, and another zero could have counted. Its energy hasn't been tested against measurement."], "caution": "The crystal's structure or ground state is in some doubt; see the notes after the results.", "structure": {"cell": {"a": 11.91, "b": 3.295, "c": 7.741, "beta": 103.21}, "sites": [["Y", "2a", 0, 0, 0], ["Zr", "2a", 0.0526, 0, 0.6057], ["Zr", "2a", 0.3259, 0, 0.659], ["Zr", "2a", 0.3879, 0, 0.2863], ["Zr", "2a", 0.6686, 0, 0.3381], ["Zr", "2a", 0.7257, 0, 0.9435]], "relaxed_in": "r²SCAN", "starting_structure": "a calculated one from the Alexandria database"}, "values": {"unscreened_plasma_energy_of_free_electrons_eV": 3.03, "least_unscreened_plasma_energy_over_polarisations_eV": 2.76, "polarisation_of_plasmon_and_onset": "in the direction in which the crystal conducts best", "lowest_plasmon_eV": 9.33, "interband_onset_eV": null, "reflectance_percent": {"450 nm": 62, "550 nm": 62, "633 nm": 61, "650 nm": 61}, "permittivity_at_633_nm": {"ε1": -3.3, "ε2": 29}, "interband_ε2": {"0.5 eV": 68, "0.75 eV": 62, "1 eV": 43, "1.25 eV": 35, "1.5 eV": 32, "2 eV": 28, "3 eV": 15, "5 eV": 7.0}, "plasmonic_quality_−ε1/ε2_at_633_nm": 0.11, "colour_CIELAB": {"L*": 83, "a*": 0, "b*": 1, "C*": 1}, "sunlight_absorbed_by_an_opaque_piece_percent": 38, "daylight_through_a_10_nm_film_percent": 17, "width_of_hyperbolic_range_eV": 0.0, "absorption_of_a_small_sphere_in_water_um2_per_um3": {"400 to 700 nm": 12, "700 to 1350 nm": 4.2}, "mean_interband_ε2_from_800_to_2500_nm": 48}, "ground_state": {"method": "r²SCAN", "program": "dft", "energy_above_hull_meV_per_atom": 64, "magnetic_order": "none"}, "notes_on_the_results": {"notes": ["The free electrons' plasma energy is 3.03 eV (3.4 along b, 2.9 at 36° from c and 2.8 at 23° from a). The plasmon is given for light polarised in the direction in which the crystal conducts best. That polarisation's ε₁ first rises through zero at 0.49 eV, but with an ε₂ of 62 that is too damped to count as a plasmon. The lowest zero that is sharp, or has little loss, is the plasmon at 9.33 eV.", "For light polarised in the direction in which the crystal conducts best, the ε₂ of the transitions between bands is already over 1 at 0.3 eV, the lowest energy that is looked at, so no onset is given. A clear window, in which it stays under 1 just above the plasmon, is looked for only where the plasmon lies under 5 eV.", "At 633 nm, by axis, ε is −17 + 33i at 29° from a, 3.3 + 27i along b and 4.1 + 27i at 43° from c. Depending on the polarisation, the reflectance runs from 56 to 72%, a contrast of 15 points by the unrounded values.", "The absorption of a small sphere of it in water has no strong, clear peak between 0.5 and 5 eV, but rises to 77 μm² per μm³ by 5 eV. The sphere's plasmon needs ε₁ near −3.5 and a small ε₂.", "From 0.60 eV to 1.23 eV, ε₁ is negative for one polarisation and positive for another, and that is the widest of several such stretches. But to count as hyperbolic it has to be larger in size than ε₂ in both, and no such range is 0.05 eV wide. Within that stretch it comes nearest at 0.96 eV, where ε is −14 + 53i at 34° from c and 4.7 + 39i along b.", "The remaining notes are on the crystal's structure and ground state.", "Another structure of this formula, one from OQMD in space group P-62m, lies 16 meV per atom below the crystal."]}, "run_times": {"this_property": ["r²SCAN single point with independent-particle optics (6 atoms, 480 k-points, 240-point k-mesh for the optics, 109 bands, k·p interpolation between the k-points): 4.9 min on 4 vCPUs (Intel Xeon)."]}}